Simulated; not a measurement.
{"formula": "Pb3Fe2F12", "space_group": "P-1", "property": "effective masses", "method": {"name": "r²SCAN+U without spin–orbit coupling or phonons, as the bare bands' conductivity masses, averaged over each edge's carriers at 300 K", "program": "The DFT code and BoltzTraP2 26.3.1"}, "notes": ["A carrier's mass is the harmonic mean over directions.", "The distance to the next band is the least at one k-point, among the states within 0.1 eV of the edge.", "A density-of-states mass is that of one band with both spins which would hold as many carriers.", "The moments are held in their order, which a real crystal may have lost at 300 K. Another order, even of nearly the same energy, can halve or double a heavy mass.", "Values are capped at 50 mₑ. A heavier mass is only rough, and the interpolation's noise can make it far too light.", "These masses can depend strongly on the U, and with the same U two codes differed by a quarter in one of our tests. Real carriers in such a crystal may hop as small polarons, which are left out.", "Coordinates of k are in the reciprocal axes of the conventional cell.", "The remaining notes are on the crystal's structure and ground state.", "In our tests on five chlorides and bromides, the gap in r²SCAN with a U was up to 1.5 eV too narrow. We have tested no fluoride, whose gap may be several eV too narrow.", "r²SCAN+U can choose the wrong magnetic order, or give one to a crystal that really has none."], "caution": "Some of these results are doubtful; see the notes after them.", "structure": {"cell": {"a": 7.387, "b": 7.597, "c": 9.84, "alpha": 110.18, "beta": 107.99, "gamma": 95.76}, "sites": [["Pb", "2i", 0.0897, 0.2381, 0.4715], ["Pb", "2i", 0.2695, 0.2181, 0.8831], ["Pb", "2i", 0.3112, 0.6796, 0.2997], ["Fe", "2i", 0.1672, 0.7331, 0.9319], ["Fe", "2i", 0.4953, 0.7935, 0.7085], ["F", "2i", 0.0157, 0.7076, 0.0518], ["F", "2i", 0.0126, 0.8901, 0.358], ["F", "2i", 0.0191, 0.5092, 0.7481], ["F", "2i", 0.0564, 0.8996, 0.8414], ["F", "2i", 0.3024, 0.9363, 0.6574], ["F", "2i", 0.3213, 0.5773, 0.5257], ["F", "2i", 0.3233, 0.3508, 0.2232], ["F", "2i", 0.3246, 0.5817, 0.028], ["F", "2i", 0.3436, 0.9618, 0.1192], ["F", "2i", 0.3574, 0.3264, 0.7055], ["F", "2i", 0.3784, 0.144, 0.42], ["F", "2i", 0.379, 0.7563, 0.8522]], "relaxed_in": "r²SCAN+U (U = 2.5 eV on Fe)", "starting_structure": "a calculated one from the Materials Project"}, "values": {"electron_mass_mₑ": "over 50", "electron_masses_by_direction_mₑ": {"at 14° from c": "over 50", "at 9° from b": "over 50", "at 6° from the normal to the bc plane": "over 50"}, "electron_density_of_states_mass_mₑ": 23, "effective_density_of_conduction_states_at_300_K_per_cm3": 2.8e+21, "conduction_bottom_at": "zone-boundary point k = (0, 0.5, 0)", "distance_to_the_next_conduction_band_of_its_spin_eV": 0.0, "distance_to_the_conduction_bottom_of_the_other_spin_eV": 0.03, "hole_mass_mₑ": 8.0, "hole_masses_by_direction_mₑ": {"at 8° from b": 4.8, "at 11° from a": 10, "at 8° from the normal to the ab plane": 14}, "hole_density_of_states_mass_mₑ": 7.6, "effective_density_of_valence_states_at_300_K_per_cm3": 5.2e+20, "valence_top_at": "zone-boundary point k = (0, 0, 0.5)", "distance_to_the_next_valence_band_of_its_spin_eV": 0.0, "distance_to_the_valence_top_of_the_other_spin_eV": 0.01}, "ground_state": {"method": "r²SCAN+U", "program": "dft", "energy_above_hull_meV_per_atom": 0, "magnetic_order": "ferrimagnetic"}, "notes_on_the_results": {"notes": ["Electrons, whose edge lies at the zone-boundary point k = (0, 0.5, 0): 100 mₑ at 14° from c, 200 at 9° from b and 630 at 6° from the normal to the bc plane, with a harmonic mean of 180. Their density-of-states mass, that of one band with both spins which would hold as many carriers as all their valleys do, is 23.4 mₑ. At the edge's own wavevector, the next band of its spin lies 0.05 eV higher. Among the states within 0.1 eV of the edge, that vertical distance falls to zero. The other spin's edge lies about 0.03 eV higher.", "HSE06 puts the valence top at zone-boundary point k = (0.5, 0, −0.5), so the holes' masses may differ from these.", "The remaining notes are on the crystal's structure and ground state.", "Its opposed Fe moments are equal, as in an antiferromagnet, and it counts as ferrimagnetic only because no symmetry relates their sites."], "on_the_method": {"known_error": "We have no test on magnets or on bands as narrow as its electrons' and holes', whose masses depend strongly on the functional and the U, and whose real carriers often hop as small polarons."}}, "run_times": {"this_property": ["r²SCAN+U single point with band energies, 8 runs (34 atoms, 96 k-points, spin-polarised): from 83 s (bands at 33 k-points) to 2.5 min (bands at 160 k-points) on 16 vCPUs (AMD EPYC), summing to 16 min.", "BoltzTraP2, band interpolation and Boltzmann transport (34 atoms, 22 bands, 357 irreducible k-points): 7 s on 4 vCPUs (AMD EPYC).", "Together these used 4.3 vCPU-hours."]}}